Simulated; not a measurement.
{"formula": "LaWN3", "space_group": "R3c", "property": "Seebeck coefficient against doping and temperature", "of": {"carriers": "holes"}, "method": {"name": "Boltzmann equation at a constant relaxation time, on HSE06's bands with spin–orbit coupling, as our own script fitted them to its levels and r²SCAN's", "program": "The DFT code and BoltzTraP2 26.3.1", "known_error": "In our only tests with gaps over 1 eV in r²SCAN, on three oxides and TiCoSb, whose gaps reach 2.2 eV, it fell short of all 14 measured coefficients, typically by a third."}, "notes": ["BoltzTraP2 interpolated the bands from 499 k-points that symmetry leaves distinct, and misses further points near the edges by about 1 meV.", "Each mass is that of one parabolic band with as many holes and the same conductivity or Seebeck coefficient.", "The values without an axis are for grains of all orientations side by side.", "While one sign of carrier conducts, the coefficient depends on how the relaxation time changes with energy, and not on its length. The second set of values has scattering in proportion to the density of states, which in doped crystals missed measurements by more, nearly always falling short, and sometimes had the wrong sign.", "Doping only moves the Fermi level in the static crystal's bands, which is crude at 10²¹ per cm³. Phonon drag and polarons are left out, and whether the crystal can be so doped or so heated isn't calculated.", "The remaining notes are on the crystal's structure and ground state.", "The gap in r²SCAN is typically 20 to 30% too narrow, by our tests."], "caution": "Some of these results are doubtful; see the notes after them.", "values": {"net_doping_per_cm3": [1e+18, 1e+19, 1e+20, 1e+21], "seebeck_coefficient_microvolt_per_K": {"300 K": [635, 437, 244, 86], "600 K": [728, 529, 333, 153], "900 K": [780, 582, 385, 195]}, "seebeck_coefficient_with_scattering_by_density_of_states_microvolt_per_K": {"300 K": [587, 390, 200, 53], "600 K": [672, 474, 278, 99], "900 K": [721, 522, 325, 138]}, "seebeck_coefficient_by_axis_microvolt_per_K": {"a": {"300 K": [634, 437, 243, 85], "600 K": [726, 528, 331, 151], "900 K": [777, 579, 382, 192]}, "c": {"300 K": [636, 438, 245, 89], "600 K": [731, 533, 337, 158], "900 K": [786, 588, 390, 202]}}, "conductivity_over_relaxation_time_1e18_per_ohm_m_s": {"300 K": [0.022, 0.22, 2.2, 22], "600 K": [0.021, 0.21, 2.1, 21], "900 K": [0.02, 0.2, 2.0, 19]}, "conductivity_over_relaxation_time_by_axis_1e18_per_ohm_m_s": {"a": {"300 K": [0.022, 0.22, 2.2, 22], "600 K": [0.021, 0.21, 2.1, 20], "900 K": [0.019, 0.19, 1.9, 19]}, "c": {"300 K": [0.022, 0.22, 2.2, 22], "600 K": [0.022, 0.22, 2.2, 21], "900 K": [0.021, 0.21, 2.1, 20]}}, "undoped_seebeck_coefficient_microvolt_per_K": {"900 K": -203}, "undoped_seebeck_coefficient_with_scattering_by_density_of_states_microvolt_per_K": {"900 K": -436}, "undoped_seebeck_coefficient_by_axis_microvolt_per_K": {"a": {"900 K": -165}, "c": {"900 K": -269}}, "undoped_conductivity_over_relaxation_time_1e18_per_ohm_m_s": {"900 K": 0.00014}, "undoped_conductivity_over_relaxation_time_by_axis_1e18_per_ohm_m_s": {"a": {"900 K": 0.00013}, "c": {"900 K": 0.00015}}, "undoped_carriers_of_each_sign_per_cm3": {"900 K": 2800000000000000.0}, "fermi_level_below_the_valence_band_top_eV": {"300 K": [-0.13, -0.07, 0.0, 0.12], "600 K": [-0.31, -0.19, -0.06, 0.09], "900 K": [-0.51, -0.33, -0.15, 0.06]}, "conductivity_mass_in_electron_masses": {"300 K": [1.3, 1.3, 1.3, 1.3], "600 K": [1.3, 1.3, 1.3, 1.4], "900 K": [1.4, 1.4, 1.4, 1.5]}, "seebeck_mass_in_electron_masses": {"300 K": [3.0, 3.0, 3.0, 3.0], "600 K": [3.1, 3.1, 3.1, 3.1], "900 K": [3.1, 3.1, 3.1, 3.1]}, "highest_power_factor_over_relaxation_time_1e10_W_per_m_K2_s": {"300 K": 17, "600 K": 48, "900 K": 73}, "doping_at_that_power_factor_per_cm3": {"300 K": 5e+20, "600 K": 1e+21, "900 K": 1e+21}, "seebeck_coefficient_at_that_power_factor_microvolt_per_K": {"300 K": 128, "600 K": 153, "900 K": 195}, "gap_of_these_bands_eV": 1.91}, "structure": {"cell": {"a": 5.681, "c": 13.925}, "sites": [["La", "6a", 0, 0, 0], ["W", "6a", 0, 0, 0.2479], ["N", "18b", 0.0006, 0.4511, 0.0186]], "relaxed_in": "r²SCAN", "starting_structure": "a calculated one from the Materials Project"}, "ground_state": {"method": "r²SCAN", "program": "dft", "energy_above_hull_meV_per_atom": 0, "magnetic_order": "none"}, "notes_on_the_results": {"notes": ["The bands are r²SCAN's, corrected by a fit to HSE06's own levels at 54 k-points. Near the edges the fit misses a point that is left out of it by about 3 meV, on average.", "The bands have a gap of 1.91 eV, against a gap of 1.37 eV in r²SCAN with spin–orbit coupling. HSE06 places f bands only roughly, so these results would be unreliable if the narrow f bands of La lay near a band edge, which this calculation doesn't tell.", "Within 0.3 eV of their top, the valence bands have maxima at the zone-boundary point k = (0, 0.5, 1) (3 valleys) and at Γ (one valley, 0.22 eV lower). Here k is in the reciprocal axes of the conventional cell. Valleys with a barrier of under 15 meV between them count as one.", "The undoped values hang on the gap, and the coefficient above all on the assumption that electrons and holes have the same relaxation time. At 900 K they hold only for a perfect crystal, since a real one's defects can outnumber so few carriers. At 900 K the coefficient can be tens of μV/K off, since the sums count no state over 18 kT from the Fermi level. At 300 and 600 K the gap is too wide for the sums to give them.", "The highest power factor is sought among the dopings of 10¹⁷ to 10²¹ per cm³ that give the coefficient the carriers' own sign, and leave the Fermi level within 0.5 eV of the gap. At 600 and 900 K it is still rising at one of those limits."]}, "run_times": {"this_property": ["r²SCAN+SOC single point with band energies, 6 runs (10 atoms, 4×4×4 k-mesh): from 11 s (bands at 22 k-points) to 50 s (bands at 113 k-points) on 16 vCPUs, summing to 2.4 min.", "r²SCAN+SOC single point with band energies, 2 runs (10 atoms, 4×4×4 k-mesh): 15 s (bands at 6 k-points) and 21 s (bands at 1 k-point) on 4 vCPUs (Intel Xeon).", "Gaussian-process model of a hybrid's correction to the bands, 3 runs: 4 s each on 4 vCPUs (AMD EPYC), summing to 12 s.", "HSE06+SOC single point with band energies, 2 runs (10 atoms, 3×3×3 k-mesh, light settings): 94 s (bands at 20 k-points) and 2.3 min (bands at 28 k-points) on 16 vCPUs.", "BoltzTraP2, band interpolation and Boltzmann transport (10 atoms, 16 bands, 499 irreducible k-points): 10 s on 4 vCPUs (AMD EPYC).", "BoltzTraP2, band interpolation and search for valleys (10 atoms, 16 bands, 499 irreducible k-points): 4 s on 4 vCPUs (AMD EPYC).", "Together these used 1.7 vCPU-hours."]}}